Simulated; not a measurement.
{"material": "amorphous Sn₅₀Al₃₁In₁₉ oxide", "family": "amorphous oxide semiconductors", "design": {"base": "Sn", "second": "Al", "second_percent": 31, "third": "In", "third_percent": 19, "fourth": null, "fourth_percent": 0}, "nominal_atomic_percent": {"Al": 11.27, "In": 6.91, "O": 63.64, "Sn": 18.18}, "method": "One cell of this glass, which learned potentials quenched from the melt and DFT then relaxed. One cell's values scatter about the glass's. Springs kept the hot anions from pairing. So fast a quench leaves more disorder than a real glass has, and the composition may really crystallise or unmix. VASP then calculated the cells in r²SCAN+rVV10 at one k-point, without spin. A cell counts as relaxed if no force is over 0.15 eV/Å. A learned potential proposes how the ions follow a strain or a field, and directions in which it slides are pinned. That can leave one cell's modulus a fifth too high. The moduli are Voigt's averages, an upper bound. Neighbours are counted within 1.32 times the cation's usual distance to its three nearest anions, and their means are over the cations. The mean bond length averages each kind of bond's median. The formation energy is from the elements' crystals and molecules, whose runs had their own cutoff and k-meshes, with no correction. The electrons' responses are plain r²SCAN's. The spectrum is of independent electrons on a finer mesh, with the empty bands raised by HSE06's shift. Tauc's line is fitted where α is 30,000 to 200,000 per cm, and no gap is given where it ends well below the cells' lowest transitions. The index is at 633 nm, from ε∞ in a finite field, with that spectrum's dispersion.", "check_against_measurements": {"summary": "Against measurements on dense films and bulk glasses of oxides and oxynitrides, this method's mean error, and its root-mean-square error in a change, were: density 1% low and 5% (45 cases); Young's modulus 18% low and 21% (29 cases); index 1% high and 3% (34 cases); dielectric constant κ 3% low and 37% (76 cases); Tauc gap 13% low and 23% (31 cases, and 1 with no value). Over amorphous materials of all sorts, they were 1% high and 2% for 50 bond lengths, and 1% high and 13% for 53 coordination numbers. No formation energy or thermal conductivity was compared.", "properties": {"density": {"bar": "met", "least_change_taken_as_resolved": "12%"}, "Young's modulus": {"bar": "missed, with an error in a change of 21% (23% among films), against a bar of 11% and 64% for predicting no change", "least_change_taken_as_resolved": "26%"}, "refractive index": {"bar": "missed, with an error in a change of 4.1% among films, against a bar of 3.5% and 19% for predicting no change", "least_change_taken_as_resolved": "7%"}, "dielectric constant κ": {"bar": "missed, with an error in a change of 37% (45% among films), against a bar of 15% and 90% for predicting no change", "least_change_taken_as_resolved": "57%"}, "mean bond length": {"bar": "missed, with an error in a change of 2.7% among films, against a bar of 2% and 22% for predicting no change", "least_change_taken_as_resolved": "4%"}, "mean coordination number": {"bar": "missed, with an error in a change of 13% (15% among films), against a bar of 10% and 69% for predicting no change", "least_change_taken_as_resolved": "17%"}}}, "atoms_in_the_cell": {"Al": 11, "In": 7, "O": 63, "Sn": 18}, "density_g_per_cm3": 5.73, "youngs_modulus_gpa": 118.778, "mean_coordination": 5.306, "mean_bond_length_angstrom": 2.017, "formation_energy_ev_per_atom": -2.164, "static_dielectric_constant": 12.984, "refractive_index": 1.949, "bulk_modulus_gpa": 107.346, "shear_modulus_gpa": 45.143, "electronic_dielectric_constant": 3.66, "hse06_gap_between_levels_at_gamma_ev": 2.852, "failures": [], "structure_from_the_learned_potential": {"cubic_cell_side_angstrom": 10.734, "positions_angstrom": {"Al": [[7.428, 3.573, 0.782], [0.603, 6.14, 8.272], [0.69, 9.353, 7.459], [3.279, 5.397, 6.629], [9.777, 4.25, 5.276], [10.511, 2.115, 10.373], [7.126, 7.166, 0.915], [5.847, 10.485, 6.565], [8.586, 6.892, 7.395], [10.261, 5.134, 0.21], [8.02, 0.602, 0.659]], "In": [[2.441, 3.792, 9.316], [0.917, 7.138, 5.409], [5.692, 1.641, 9.328], [9.218, 1.556, 3.165], [2.463, 7.363, 10.707], [3.02, 9.847, 5.539], [7.205, 8.978, 9.044]], "O": [[1.959, 5.125, 7.816], [9.937, 10.289, 7.097], [7.575, 3.388, 2.504], [3.121, 6.633, 5.347], [1.483, 2.405, 2.733], [8.303, 8.528, 3.85], [3.891, 0.925, 10.527], [10.471, 10.446, 3.377], [4.6, 3.559, 8.624], [3.599, 1.096, 5.074], [5.934, 4.474, 0.278], [2.247, 10.257, 7.426], [5.992, 5.543, 5.454], [2.363, 2.0, 8.229], [8.947, 7.382, 0.916], [4.897, 0.917, 7.496], [7.085, 7.849, 7.152], [8.648, 4.446, 10.477], [1.12, 7.593, 7.507], [0.859, 8.386, 0.965], [7.323, 5.393, 8.121], [0.621, 5.099, 4.979], [3.356, 9.118, 9.963], [2.778, 3.449, 0.528], [7.241, 2.409, 8.023], [0.481, 6.424, 10.033], [0.155, 7.628, 3.488], [0.668, 9.57, 9.257], [6.153, 0.006, 4.851], [6.038, 10.314, 10.149], [2.502, 5.497, 2.475], [8.756, 0.685, 5.129], [1.244, 1.181, 10.615], [4.503, 6.285, 7.605], [6.359, 8.637, 1.488], [2.591, 10.446, 1.792], [9.206, 3.185, 6.527], [3.804, 7.833, 1.527], [4.999, 5.376, 2.932], [7.369, 6.122, 2.338], [0.405, 3.787, 10.219], [10.376, 5.256, 1.969], [2.685, 8.664, 3.836], [7.707, 0.281, 2.38], [6.349, 7.119, 10.065], [8.636, 5.395, 4.52], [3.399, 3.897, 5.79], [5.055, 10.623, 2.538], [3.677, 5.673, 10.314], [6.102, 2.911, 4.746], [9.574, 7.66, 6.038], [9.455, 1.701, 0.983], [7.29, 10.487, 7.522], [8.675, 10.013, 10.433], [0.916, 9.287, 5.56], [4.343, 2.571, 2.271], [7.032, 1.986, 0.123], [9.672, 2.059, 8.824], [9.021, 7.84, 8.857], [10.138, 3.178, 3.947], [5.41, 7.995, 4.14], [9.816, 5.495, 7.654], [4.729, 9.108, 6.55]], "Sn": [[0.987, 4.242, 3.139], [10.067, 8.577, 10.39], [6.634, 9.492, 3.279], [8.718, 1.188, 7.142], [1.182, 9.316, 2.682], [4.168, 4.53, 1.363], [2.669, 1.644, 1.373], [5.525, 7.302, 6.104], [3.79, 6.986, 3.377], [9.613, 9.554, 5.129], [8.608, 3.871, 8.385], [2.373, 0.108, 9.313], [3.724, 2.308, 6.775], [5.17, 1.52, 3.77], [4.603, 9.683, 0.763], [6.745, 4.654, 3.867], [5.538, 5.443, 9.154], [9.172, 6.738, 2.988]]}}, "structure_relaxed_by_dft": {"cubic_cell_side_angstrom": 10.715, "positions_angstrom": {"Al": [[7.403, 3.565, 0.791], [0.589, 6.128, 8.26], [0.688, 9.342, 7.448], [3.257, 5.402, 6.622], [9.777, 4.239, 5.282], [10.496, 2.113, 10.361], [7.117, 7.14, 0.916], [5.839, 10.465, 6.557], [8.557, 6.872, 7.371], [10.234, 5.131, 0.217], [8.024, 0.603, 0.666]], "In": [[2.425, 3.764, 9.293], [0.912, 7.125, 5.397], [5.685, 1.629, 9.312], [9.219, 1.547, 3.17], [2.459, 7.352, 10.669], [3.013, 9.854, 5.522], [7.187, 8.953, 9.032]], "O": [[1.949, 5.123, 7.811], [9.923, 10.28, 7.089], [7.542, 3.362, 2.514], [3.128, 6.64, 5.34], [1.494, 2.38, 2.741], [8.297, 8.513, 3.833], [3.889, 0.939, 10.492], [10.456, 10.428, 3.366], [4.588, 3.558, 8.593], [3.582, 1.122, 5.042], [5.913, 4.45, 0.273], [2.248, 10.231, 7.41], [6.007, 5.54, 5.465], [2.35, 1.995, 8.18], [8.939, 7.352, 0.915], [4.89, 0.927, 7.467], [7.06, 7.837, 7.14], [8.623, 4.435, 10.472], [1.103, 7.58, 7.494], [0.864, 8.376, 0.954], [7.311, 5.383, 8.116], [0.638, 5.087, 4.982], [3.355, 9.102, 9.931], [2.758, 3.451, 0.53], [7.217, 2.409, 8.005], [0.465, 6.418, 10.017], [0.167, 7.61, 3.471], [0.664, 9.556, 9.243], [6.135, 0.006, 4.843], [6.019, 10.287, 10.126], [2.495, 5.491, 2.476], [8.723, 0.682, 5.124], [1.251, 1.19, 10.588], [4.485, 6.278, 7.593], [6.349, 8.608, 1.487], [2.591, 10.42, 1.765], [9.206, 3.167, 6.526], [3.795, 7.814, 1.515], [4.993, 5.368, 2.933], [7.358, 6.096, 2.337], [0.394, 3.787, 10.193], [10.366, 5.235, 1.974], [2.689, 8.663, 3.82], [7.699, 0.28, 2.383], [6.33, 7.102, 10.053], [8.632, 5.374, 4.519], [3.362, 3.914, 5.76], [5.049, 10.612, 2.522], [3.67, 5.668, 10.295], [6.064, 2.916, 4.768], [9.542, 7.639, 6.014], [9.459, 1.694, 0.999], [7.276, 10.474, 7.524], [8.664, 9.987, 10.429], [0.909, 9.274, 5.549], [4.351, 2.574, 2.254], [7.036, 1.977, 0.12], [9.642, 2.042, 8.826], [9.002, 7.817, 8.836], [10.138, 3.164, 3.954], [5.407, 7.985, 4.133], [9.792, 5.479, 7.633], [4.71, 9.101, 6.542]], "Sn": [[1.004, 4.222, 3.143], [10.051, 8.548, 10.367], [6.625, 9.475, 3.271], [8.703, 1.186, 7.134], [1.186, 9.301, 2.666], [4.155, 4.527, 1.363], [2.679, 1.64, 1.365], [5.494, 7.295, 6.092], [3.787, 6.979, 3.366], [9.595, 9.54, 5.118], [8.591, 3.859, 8.378], [2.373, 0.111, 9.286], [3.733, 2.332, 6.747], [5.17, 1.524, 3.758], [4.598, 9.655, 0.758], [6.735, 4.646, 3.875], [5.518, 5.433, 9.136], [9.16, 6.721, 2.99]]}}, "run_times": ["melt and quench on the learned potential PET-MAD-S 1.6 (with VASP's single points, to correct its pressure), 6 runs (99 atoms): 1,876 to 4,034 s each on 16 vCPUs (AMD EPYC, Intel Xeon).", "r²SCAN+rVV10 relaxation in VASP, 6 runs (99 atoms): 344 to 1,403 s each on 16 vCPUs (AMD EPYC).", "r²SCAN response to a field in VASP, 4 runs (99 atoms): 2,293 to 3,090 s each on 16 vCPUs (AMD EPYC).", "r²SCAN+rVV10 force constants in VASP, 4 runs (99 atoms): 1,146 to 1,672 s each on 16 vCPUs (AMD EPYC).", "r²SCAN+rVV10 elastic constants in VASP, 6 runs (99 atoms): 1,008 to 1,868 s each on 16 vCPUs (AMD EPYC).", "HSE06 levels in VASP, 4 runs (99 atoms): 242 to 303 s each on 16 vCPUs (AMD EPYC).", "r²SCAN optical spectrum in VASP, 4 runs (99 atoms): 1,478 to 4,275 s each on 16 vCPUs (AMD EPYC)."]}